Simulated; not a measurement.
{"fragment": "Cl", "formula": "Cl", "face": "IrAl(110)", "about": "Part of a network of reactions for the thermal atomic layer deposition of IrAl on itself. The slab was cut from the crystal at rev-vdW-DF2's lattice (a = 3.006 Å), and is 6.5 Å thick, with its lowest 50% of atoms held and Al and Ir outermost. In rev-vdW-DF2 it had the lowest surface energy, by only 1 to 3%, of 8 endings of 5 low-index faces that aren't polar, each in its smallest cell, at chemical potentials midway between those of the film's equilibria with its two neighbouring solids. In rev-vdW-DF2's tests of this slab with Cl, CO and an adatom, a finer k-mesh than the energies' moved an energy of adsorption by up to 0.04 eV (2.2%), a wider cell (where the site was the same) by 0.02 eV (1.0%), and more held layers by 0.08 eV (4.1%), where the percentages are of those energies' mean size.", "method": "Plane-wave PAW DFT. rev-vdW-DF2 made the structures and vibrations, from starts that learned potentials proposed, and r²SCAN+rVV10, optB88-vdW and RPBE are single points on those structures. optB88-vdW is close kin to rev-vdW-DF2, so their agreement shows little, and RPBE has no dispersion, so it binds large fragments too weakly. A star marks what is adsorbed. Each fragment is alone in its cell on a clean face, where a film that grows is crowded and rough. Energies are electronic, with no zero-point energy unless they say so. The slab is Al32Ir32, with its lowest 32 atoms held, in a cell of 1.02 nm² by 22.5 Å, with a dipole correction. Its k-mesh is 2×2 shifted for structures and 3×3 for energies, which are extrapolated from a Gaussian smearing of 0.2 eV. Each energy had a search for lower electronic states. rev-vdW-DF2's also tested for a magnet, and the other methods have spin only where it found one. Free molecules and solids were relaxed in rev-vdW-DF2 too, in cells and meshes of their own, and each method has one cutoff for them and the slab. Atoms count as bonded within 1.22 times the sum of their covalent radii plus 0.1 Å, and hollows of different stacking aren't told apart. Wavenumbers are with the slab held still, so by the reduced mass the stretch of a bond to one of its atoms is too low, by up to about half where that atom is much the lighter.", "search": "The learned potential PET-MAD relaxed 32 starts, which were made by docking it at random sites. Another learned potential relaxed 48 more starts. DFT relaxed 3 of the proposed structures.", "known_errors": ["Against 9 binding energies of H, O and small molecules on Ru, Rh and Ir, derived from measurements, the mean absolute error was 0.33 eV (29% of the mean size) in rev-vdW-DF2, 0.49 (43%) in r²SCAN+rVV10, 0.33 (29%) in optB88-vdW and 0.29 (25%) in RPBE. In rev-vdW-DF2, all of them were too strong. RPBE's error is mostly that of NH₃ and two alkanes, which it binds too weakly or not at all. In rev-vdW-DF2, 7 differences between them of over 0.2 eV (0.61 on average) were 25% off, and 100% had the right sign. So rev-vdW-DF2 missed our pass mark (0.2 eV and 25%, with differences under 50% off and 85% right in sign). Trends between faces are barely tested. No measured case had a halogen, a precursor or a large ligand, or was on Mo or a compound.", "A random 75 early fragments were searched again, about three times as hard and from another seed. In rev-vdW-DF2 that found a state over 0.1 eV lower (3% of a mean formation energy) in 6 of them, by at most 0.8 eV. The larger ones among them had had about 50 to 65 starts on PET-MAD, where later ones have 112."], "adsorption_energy_eV": {"reaction": "Cl(g) → Cl*", "unpaired_electrons_in_the_gas": 1, "rev-vdW-DF2": -3.3, "r²SCAN+rVV10": -3.38, "optB88-vdW": -3.26, "RPBE": -2.78, "range": "0.60 eV, 19% of their mean size (0.12 eV without RPBE)", "signs": "agree"}, "formation_energy_eV": {"reaction": "HCl(g) → Cl* + 0.5 H2(g)", "rev-vdW-DF2": -1.03, "r²SCAN+rVV10": -1.11, "optB88-vdW": -1.05, "RPBE": -0.58, "range": "0.53 eV, 56% of their mean size (0.08 eV without RPBE)", "signs": "agree"}, "desorption": {"about": "Whole, by detailed balance with an ideal gas, assuming that every collision sticks with no barrier, on 15 sites a nm². It may react sooner. The adsorbate's atoms vibrate harmonically on a rigid slab, with imaginary modes and those under 50 cm⁻¹ raised to that, which understates the entropy of what is loosely bound.", "°C": [200, 300, 400], "rev-vdW-DF2_zero_point_change_on_adsorbing_eV": 0.02, "free_energy_of_adsorption_at_10_Pa_eV": {"rev-vdW-DF2": [-2.33, -2.14, -1.94], "r²SCAN+rVV10": [-2.41, -2.21, -2.02], "optB88-vdW": [-2.29, -2.09, -1.89], "RPBE": [-1.81, -1.61, -1.41]}, "log10_rate_constant_per_s": {"rev-vdW-DF2": [-20.7, -14.7, -10.4], "r²SCAN+rVV10": [-21.6, -15.4, -11.0], "optB88-vdW": [-20.2, -14.3, -10.1], "RPBE": [-15.2, -10.1, -6.5], "range": [6.4, 5.3, 4.5], "range_without_RPBE": [1.4, 1.1, 0.9]}}, "in_rev-vdW-DF2": {"bonded": "Cl to 2 Al and 1 Ir", "bonds_to_the_slab_Å": {"Cl1–Ir(s)": [2.5], "Cl1–Al(s)": [2.56, 2.6]}, "bader_charge_e": -0.66, "work_function_eV": {"clean": 5.22, "with_it": 5.21}, "d_band_centre_of_the_bonded_atoms_when_clean_eV": -1.69, "largest_move_of_a_slab_atom_Å": 0.13, "wavenumbers_cm-1": "52 112 225", "poses_and_their_eV_above_it_on_the_structures_mesh": [["Cl to 2 Al and 1 Ir", 0.0], ["Cl to 1 Al and 2 Ir", 0.08]], "structure_Å": "Cl1 0.00 0.00 1.86; Al(s) 0.15 1.74 -0.01; Al(s) -1.62 -0.76 -0.02; Ir(s) 1.11 -0.81 -0.23"}, "run_times": ["a search for a fragment's poses with the learned potential PET-MAD (65 atoms): 33 s on 16 vCPUs (AMD EPYC).", "relaxations with a learned potential, and not DFT (65 atoms): 1 s on one shared H100.", "rev-vdW-DF2 relaxation of a slab, 4 runs (64 to 65 atoms): 18 to 80 s each on 16 vCPUs (AMD EPYC, Intel Xeon).", "rev-vdW-DF2 single point on a slab, with a search for lower electronic states, 4 runs (64 to 65 atoms): 18 to 173 s each on 16 vCPUs (AMD EPYC).", "r²SCAN+rVV10 single point on a slab, with a search for lower electronic states, 2 runs (64 to 65 atoms): 67 to 93 s each on 16 vCPUs (AMD EPYC).", "optB88-vdW single point on a slab, with a search for lower electronic states, 2 runs (64 to 65 atoms): 24 to 152 s each on 16 vCPUs (AMD EPYC, Intel Xeon).", "RPBE single point on a slab, with a search for lower electronic states, 2 runs (64 to 65 atoms): 18 to 57 s each on 16 vCPUs (AMD EPYC, Intel Xeon).", "rev-vdW-DF2 force constants of an adsorbate by finite differences in the DFT code (65 atoms): 57 s on 16 vCPUs (AMD EPYC)."]}